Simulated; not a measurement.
{"fragment": "Mo(C6H6)2", "formula": "MoC12H12", "abbreviations": {"C6H6": "benzene, C6H6"}, "face": "Mo(321)", "about": "Part of a network of reactions for the thermal atomic layer deposition of Mo on itself. The slab was cut from the crystal at rev-vdW-DF2's lattice (a = 3.149 Å), and is 8.2 Å thick, with its lowest 45% of atoms held. It has narrow (110) terraces, between close-packed steps. In rev-vdW-DF2's tests of this slab with Cl, CO and an adatom, a finer k-mesh than the energies' moved an energy of adsorption by up to 0.02 eV (0.9%), a wider cell (where the site was the same) by 0.010 eV (0.5%), and more held layers by 0.007 eV (0.4%), where the percentages are of those energies' mean size.", "method": "Plane-wave PAW DFT. rev-vdW-DF2 made the structures and vibrations, from starts that learned potentials proposed, and r²SCAN+rVV10, optB88-vdW and RPBE are single points on those structures. optB88-vdW is close kin to rev-vdW-DF2, so their agreement shows little, and RPBE has no dispersion, so it binds large fragments too weakly. A star marks what is adsorbed. Each fragment is alone in its cell on a clean face, where a film that grows is crowded and rough. Energies are electronic, with no zero-point energy unless they say so. The slab is Mo99, with its lowest 45 atoms held, in a cell of 1.67 nm² by 25 Å, with a dipole correction. Its k-mesh is 2×2 shifted for structures and 2×2 shifted for energies, which are extrapolated from a Gaussian smearing of 0.2 eV. Each energy had a search for lower electronic states. rev-vdW-DF2's also tested for a magnet, and the other methods have spin only where it found one. Free molecules and solids were relaxed in rev-vdW-DF2 too, in cells and meshes of their own, and each method has one cutoff for them and the slab. Atoms count as bonded within 1.22 times the sum of their covalent radii plus 0.1 Å, and hollows of different stacking aren't told apart. Wavenumbers are with the slab held still, so by the reduced mass the stretch of a bond to one of its atoms is too low, by up to about half where that atom is much the lighter.", "search": "The learned potential PET-MAD relaxed 112 starts, which were made by bringing the free molecule down onto the face, and as that could put its centre on the slab, 72 more that were docked. It then tried 96 changes to the lowest. Another learned potential relaxed 144 more starts. DFT relaxed 4 of the proposed structures. Its state came from none of those searches' starts, but from a second search or a saddle's descent.", "known_errors": ["Against 9 binding energies of H, O and small molecules on Ru, Rh and Ir, derived from measurements, the mean absolute error was 0.33 eV (29% of the mean size) in rev-vdW-DF2, 0.49 (43%) in r²SCAN+rVV10, 0.33 (29%) in optB88-vdW and 0.29 (25%) in RPBE. In rev-vdW-DF2, all of them were too strong. RPBE's error is mostly that of NH₃ and two alkanes, which it binds too weakly or not at all. In rev-vdW-DF2, 7 differences between them of over 0.2 eV (0.61 on average) were 25% off, and 100% had the right sign. So rev-vdW-DF2 missed our pass mark (0.2 eV and 25%, with differences under 50% off and 85% right in sign). Trends between faces are barely tested. No measured case had a halogen, a precursor or a large ligand, or was on Mo or a compound.", "In all 26 whole reactions that were checked against tabulated enthalpies (of metal halides, carbonyls and RuO₄), all four methods put the way from the gaseous precursor to the film too far uphill, by a mean 1.6 to 1.9 eV a molecule (47% to 57% of the mean size). Their spread doesn't show this error, and how it's shared among the steps is unknown.", "A random 75 early fragments were searched again, about three times as hard and from another seed. In rev-vdW-DF2 that found a state over 0.1 eV lower (3% of a mean formation energy) in 6 of them, by at most 0.8 eV. The larger ones among them had had about 50 to 65 starts on PET-MAD, where later ones have 112."], "first_starts_that_became_something_else_on_PET-MAD": {"Mo(cyclo[CCHCHCHCHCH])(C6H6)* + H*": 2}, "adsorption_energy_eV": {"reaction": "Mo(C6H6)2(g) → Mo(C6H6)2*", "rev-vdW-DF2": -5.3, "r²SCAN+rVV10": -5.86, "optB88-vdW": -5.04, "RPBE": -2.62, "range": "3.24 eV, 69% of their mean size (0.82 eV without RPBE)", "signs": "agree"}, "formation_energy_eV": {"reaction": "Mo(solid) + 12 CH4(g) → Mo(C6H6)2* + 18 H2(g)", "rev-vdW-DF2": 8.9, "r²SCAN+rVV10": 10.13, "optB88-vdW": 9.09, "RPBE": 13.21, "range": "4.31 eV, 42% of their mean size (1.23 eV without RPBE)", "signs": "agree"}, "desorption": {"about": "Whole, by detailed balance with an ideal gas, assuming that every collision sticks with no barrier, on 15 sites a nm². It may react sooner. The adsorbate's atoms vibrate harmonically on a rigid slab, with imaginary modes and those under 50 cm⁻¹ raised to that, which understates the entropy of what is loosely bound.", "°C": [200, 300, 400], "rev-vdW-DF2_zero_point_change_on_adsorbing_eV": -0.24, "free_energy_of_adsorption_at_10_Pa_eV": {"rev-vdW-DF2": [-4.16, -3.89, -3.63], "r²SCAN+rVV10": [-4.72, -4.45, -4.19], "optB88-vdW": [-3.9, -3.63, -3.37], "RPBE": [-1.48, -1.21, -0.95]}, "log10_rate_constant_per_s": {"rev-vdW-DF2": [-40.6, -30.6, -23.5], "r²SCAN+rVV10": [-46.6, -35.5, -27.7], "optB88-vdW": [-37.8, -28.3, -21.6], "RPBE": [-12.0, -7.0, -3.5], "range": [34.6, 28.5, 24.2], "range_without_RPBE": [8.8, 7.2, 6.1]}}, "in_rev-vdW-DF2": {"bonded": "Mo to 6 Mo; C to 2 Mo (×4); C to 1 Mo (×5)", "bonds_to_the_slab_Å": {"Mo1–Mo(s)": [2.62, 2.68, 2.69, 2.96, 3.05, 3.22], "C2–Mo(s)": [2.37, 2.6], "C4–Mo(s)": [2.4, 2.51], "C6–Mo(s)": [2.18], "C8–Mo(s)": [2.46], "C10–Mo(s)": [2.21], "C12–Mo(s)": [2.43, 2.44], "C14–Mo(s)": [2.35], "C16–Mo(s)": [2.4, 2.43], "C18–Mo(s)": [2.29]}, "own_bonds_Å": {"C2–C4": 1.48, "Mo1–C6": 2.67, "C4–C6": 1.48, "C6–C8": 1.48, "C8–C10": 1.44, "C2–C12": 1.48, "C10–C12": 1.44, "Mo1–C14": 2.51, "C14–C16": 1.5, "C16–C18": 1.44, "Mo1–C20": 2.48, "C18–C20": 1.49, "Mo1–C22": 2.31, "C20–C22": 1.43, "Mo1–C24": 2.28, "C14–C24": 1.46, "C22–C24": 1.42}, "bader_charge_e": -1.72, "bader_charges_e": {"Mo1": 0.46, "C2": -0.23, "C4": -0.23, "C6": -0.26, "C8": -0.21, "C10": -0.18, "C12": -0.26, "C14": -0.24, "C16": -0.27, "C18": -0.18, "C20": -0.14, "C22": -0.13, "C24": -0.16}, "work_function_eV": {"clean": 4.46, "with_it": 3.79}, "d_band_centre_of_the_bonded_atoms_when_clean_eV": -0.18, "largest_move_of_a_slab_atom_Å": 0.2, "wavenumbers_cm-1": "73 95 106 122 128 148 159 173 179 192 257 266 273 306 319 381 404 433 487 512 527 532 538 573 582 664 673 742 749 766 769 771 792 812 831 845 858 861 863 888 905 926 969 972 985 1013 1049 1071 1076 1090 1094 1215 1238 1250 1258 1281 1297 1323 1330 1348 1364 1368 1419 2705 2883 2913 2933 2955 2996 3015 3020 3031 3060 3067 3082", "poses_and_their_eV_above_it_on_the_structures_mesh": [["Mo to 6 Mo; C to 2 Mo (×4); C to 1 Mo (×5)", 0.0], ["Mo to 6 Mo; C to 1 Mo (×7); C to 3 Mo (×2); C to 2 Mo", 0.5], ["Mo to 6 Mo; C to 1 Mo (×4); C to 2 Mo (×3); C to 3 Mo; H to 1 Mo", 0.58], ["Mo to 6 Mo; C to 1 Mo (×5); H to 1 Mo; C to 2 Mo (×3)", 0.64]], "structure_Å": "Mo1 0.00 0.00 0.92; C2 -5.06 -0.16 1.61; H3 -5.64 -0.95 2.10; C4 -3.65 -0.51 1.35; H5 -3.39 -1.56 1.52; C6 -2.54 0.44 1.61; H7 -1.74 0.03 2.28; C8 -2.95 1.84 1.84; H9 -2.16 2.52 2.20; C10 -4.30 2.17 2.23; H11 -4.50 3.11 2.75; C12 -5.37 1.23 1.99; H13 -6.30 1.42 2.55; C14 1.62 -1.25 2.37; H15 1.54 -2.31 2.66; C16 3.00 -0.76 2.10; H17 3.82 -1.30 2.60; C18 3.11 0.65 1.84; H19 3.97 1.21 2.25; C20 1.83 1.40 1.84; H21 1.90 2.47 1.61; C22 0.85 1.03 2.81; H23 0.20 1.77 3.29; C24 0.70 -0.35 3.06; H25 0.01 -0.74 3.81; Mo(s) 1.85 0.44 -1.46; Mo(s) -0.56 -0.96 -1.53; Mo(s) -2.49 0.65 -0.55; Mo(s) -0.12 2.08 -0.67; Mo(s) -0.38 -3.06 0.00; Mo(s) 1.96 -1.62 0.08; Mo(s) -4.88 -0.59 -0.71; Mo(s) -6.85 0.94 0.08; Mo(s) -4.52 2.44 0.05; Mo(s) 4.32 -0.30 0.14"}, "notes_on_the_results": {"doubts": ["It has a ring that lies on the slab, and holds its Mo by only one carbon, so it's well on the way to splitting."]}, "run_times": ["a search for a fragment's poses with the learned potential PET-MAD (124 atoms): 1,890 s on 16 vCPUs (AMD EPYC).", "relaxations with a learned potential, and not DFT (124 atoms): 46 s on one shared H100.", "rev-vdW-DF2 relaxation of a slab, 5 runs (99 to 124 atoms): 82 to 1,395 s each on 16 vCPUs (AMD EPYC, Intel Xeon).", "rev-vdW-DF2 single point on a slab, with a search for lower electronic states, 3 runs (99 to 124 atoms): 57 to 800 s each on 16 vCPUs (AMD EPYC, Intel Xeon).", "r²SCAN+rVV10 single point on a slab, with a search for lower electronic states, 2 runs (99 to 124 atoms): 197 to 299 s each on 16 vCPUs (AMD EPYC).", "optB88-vdW single point on a slab, with a search for lower electronic states, 2 runs (99 to 124 atoms): 90 to 92 s each on 16 vCPUs (AMD EPYC).", "RPBE single point on a slab, with a search for lower electronic states, 2 runs (99 to 124 atoms): 51 to 70 s each on 16 vCPUs (AMD EPYC, Intel Xeon).", "rev-vdW-DF2 force constants of an adsorbate by finite differences in the DFT code, 5 runs (124 atoms): 1,254 to 1,780 s each on 16 vCPUs (AMD EPYC, Intel Xeon)."]}